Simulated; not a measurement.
{"formula": "La6Sn2N", "space_group": "Fm-3m", "property": "a calculation that gave no result", "of": {"calculation": "magnetocrystalline anisotropy", "settings": {"functional": "r2SCAN", "self-consistent": false}}, "method": {"name": "magnetocrystalline anisotropy, for the crystal as relaxed in r²SCAN", "program": "dft"}, "caution": "The crystal's structure or ground state is in some doubt; see the notes after the results.", "structure": {"cell": {"a": 10.241}, "sites": [["La", "24e", 0.2453, 0, 0], ["Sn", "8c", 0.25, 0.25, 0.25], ["N", "4a", 0, 0, 0]], "relaxed_in": "r²SCAN", "starting_structure": "a calculated one from the Alexandria database"}, "ground_state": {"method": "r²SCAN", "program": "dft", "energy_above_hull_meV_per_atom": 80, "magnetic_order": "antiferromagnetic"}, "notes_on_the_results": {"notes": ["The anisotropy is not settled, since the spins' response to spin–orbit coupling could not be solved.", "The remaining notes are on the crystal's structure and ground state.", "Only some starts reach its moments, and DFT often gives such a metal moments that the real one lacks, so this one's may not be real.", "In its magnetic order, a distortion strains the crystal by up to 0.4% and shifts atoms by up to 0.03 Å, which is averaged out in the structure that is given."]}, "run_times": {"this_calculation": ["r²SCAN single point with force-theorem magnetic anisotropy, stopped by an error, 2 runs (9 atoms, 5×5×5 k-mesh, spin-polarised): 2.0 to 2.8 min each on 16 vCPUs (Intel Xeon)."]}}